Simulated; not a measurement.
{"formula": "ErPd3S4", "space_group": "Pm-3n", "property": "phonon-limited electrical resistivity", "method": {"name": "Harmonic phonons and their coupling to the electrons by linear response in r²SCAN, without spin–orbit coupling, and then the Boltzmann equation, whose result our own script scales to the converged plasma energy", "program": "our DFT code", "known_error": "In our tests it gave 0.35 to 1.6 times the measured resistivities of 37 compounds, and typically 0.85 times, but no crystal in those tests has 4f moments."}, "notes": ["The mesh of phonons stands for a supercell 12 Å wide. The electrons' smearing of 0.4 eV, with which the phonons were calculated, can hide a weak charge-density wave. For the sums over the Fermi surface, the phonons and their coupling were interpolated onto a much denser mesh.", "The wire is a square one along an edge of the cubic cell, whose walls scatter every electron diffusely. Wires in other directions may differ: in our two tests on cubic metals, they gave up to 7% more in NiAl, and about twice as much in ReO₃.", "In our tests on 20 superconductors, λ in r²SCAN was typically 1.5 times the value inferred from experiment.", "The remaining notes are on the crystal's structure and ground state.", "Er is calculated as trivalent, with its 4f electrons held in the core, so their moment and levels are left out. Its PAW file is pslibrary's, regenerated with an added f projector that was set by agreement with VASP."], "caution": "Some of these results are doubtful; see the notes after them.", "structure": {"cell": {"a": 6.651}, "sites": [["Er", "2a", 0, 0, 0], ["Pd", "6c", 0.25, 0, 0.5], ["S", "8e", 0.25, 0.25, 0.25]], "relaxed_in": "r²SCAN", "starting_structure": "a calculated one from the Materials Project"}, "values": {"resistivity_300K_microohm_cm": 97, "resistivity_rise_300K_percent_per_K": 0.36, "resistivity_77K_microohm_cm": 17, "resistivity_of_8nm_wire_along_best_of_three_axes_300K_microohm_cm": 120, "current_weighted_mean_free_path_300K_nm": 3.8, "drude_lifetime_300K_fs": 7.6, "electronic_thermal_conductivity_by_wiedemann_franz_300K_W_per_m_K": 7.5, "plasma_energy_eV": 2.6, "root_mean_square_fermi_speed_1e6_m_per_s": 0.28, "states_of_both_spins_at_fermi_level_per_eV_per_atom": 0.58, "electron_phonon_coupling_lambda": 0.61, "transport_electron_phonon_coupling": 0.68, "phonon_energy_below_which_half_of_the_transport_coupling_lies_meV": 10, "phonon_energy_below_which_half_of_the_resistivity_at_77K_lies_meV": 9.1}, "ground_state": {"method": "r²SCAN", "program": "our DFT code", "energy_above_hull_meV_per_atom": 18, "magnetic_order_without_4f_moments": "none"}, "notes_on_the_results": {"notes": ["The density of states is averaged over much less than 0.1 eV, and a mean over that range differs from it.", "In μΩ cm, the resistivity is 1207 times the transport coupling, λ_tr, over the square of the plasma energy in eV, times 0.95 for how fully 300 K excites the phonons, and times 0.82 for the rest: the current favours the states that scatter least, and the bands change within kT of the Fermi level. The rise with temperature and the value at 77 K are by Ziman's formula, which at 77 K lay 10 to 80% above the full Boltzmann equation in our tests.", "The mean free path isn't scaled to the converged plasma energy, and its convergence with the mesh for the Fermi surface wasn't checked. With an eighth of the points on the mesh for the Fermi surface, the resistivity comes out within 1%, and the wire's differs by 1%. The full mesh's density of states is within 3% of the converged one. The phonons' own mesh wasn't refined. At q = (0.5, 0, 0) and q = (0.5, 0.5, 0.5) in the reciprocal axes of the cell that is given, where a distortion would double the primitive cell, the phonons are merely interpolated, so an instability there could be missed.", "The Fermi level lies on a narrow peak, where the density of states is 98% above its mean over about 0.2 eV either way. The smeared phonons don't feel that peak, and scattering would wash it out, so λ may be too high. The 4f moments of Er, which would scatter the carriers too, are left out."]}, "run_times": {"this_property": ["Our DFT code, r²SCAN single point, 2 runs (16 atoms): 10 s (32 k-points) and 28 s (500 k-points) on 4 vCPUs (Intel Xeon).", "Our DFT code, r²SCAN relaxation (16 atoms, 128 k-points, 2 steps): 9 s on 16 vCPUs (Intel Xeon).", "Our DFT code, r²SCAN DFPT electron–phonon coupling with its ground state, Boltzmann resistivity and Eliashberg equations (16 atoms, 108 k-points, 4-point q-mesh, 2,048-point fine k- and q-mesh): 25 min on 60 vCPUs (Intel Xeon).", "Together these used 25 vCPU-hours."]}}